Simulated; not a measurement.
{"material": "amorphous SiO₂/largely crystalline HfO₂ with an oxide layer of 50% Ge and 50% Lu, at 10.9×10¹⁴ cations/cm²", "family": "thinner and thicker dipole layers between amorphous silica and largely crystalline hafnia", "design": {"dopant": "Ge", "codopant": "Lu", "share": 50, "cations": 12}, "added_cations_1e14_per_cm2": {"Ge": 5.44, "Lu": 5.44}, "method": "Learned potentials made this structure. NEP89 quenched the two films, and PET-MAD relaxed them, and then, with every mass set to 25 u, melted the middle of the stack at 5000 K, held it at 3200 K for 4.5 ps, cooled it to 1400 K in 9 ps and then to 100 K, and relaxed it. r²SCAN at 500 eV (PAW, Γ point, dipole correction) then relaxed it for up to 12 steps, towards 0.12 eV/Å. Atoms tagged 0 stayed where the potentials put them, and those tagged 2 moved as one body. The undoped stacks' and crystalline oxides' values were calculated beforehand in the DFT code, with the same PAW files. A threshold shift is the vacuum step of a blank, which is the same stack with a layer of HfO₂, less this stack's. The blank's layer has as many cations as this one. What HSE06 adds to the blank is taken from a blank with eight. No cell was tested for whether bonds still join the silica to the hafnia.", "check_against_measurements": "At this dose the method failed its check. With La, Al and Y, mean shifts from the blank were 0.37 V off, where predicting no shift gives 0.29, though the three came out in the measured order. From the stack with no layer, which wasn't the check's zero, they were 0.20 V off. The measured values were interpolated or scaled from other doses, and the other elements and quantities are unchecked at this one. No measured shift was compared for Ge. No measured shift was compared for Lu.", "limits": "There is no silicon channel, gate metal or fixed charge, and the layer was put at the interface by hand. The potentials have no explicit long-range electrostatics. PET-MAD's energies favour large dipoles more than r²SCAN's do, so it probably exaggerates differences between layers. The slab's free faces can set its gap. The melt's height is fixed by an assumed volume for each oxide, which the added thickness mostly repeats.", "note": "This is one small glass. Its step scatters from glass to glass by 0.6 to 1.2 V, depending on the layer, so only the mean of many is a prediction. A state's shares are as the DFT code divides it among the atoms, and another division would give other shares.", "zero_of_the_shifts": "The blank only adds HfO₂ to HfO₂, which should shift nothing, yet its vacuum step lies 0.41 ± 0.05 V from that of the stack with no layer, for an unknown cause. So the zero of these shifts is unsure by about that much, and those from the blank were mostly more negative than the measured ones. This layer's mean shift is negative from the blank and positive from the stack with no layer, so the calculation doesn't show which way it moves a threshold.", "threshold_shift_of_all_cells_V": {"mean": -0.181, "standard_error": 0.082, "cells": 127, "mean_from_the_stack_with_no_layer": 0.219}, "r2SCAN": {"vacuum_step_hafnia_less_silica_eV": -1.617, "slab_gap_eV": 3.625, "highest_filled_state_shares": {"O": 0.93, "Si": 0.03, "Hf": 0.0, "Ge": 0.0, "Lu": 0.04}, "lowest_empty_state_shares": {"O": 0.46, "Si": 0.0, "Hf": 0.47, "Ge": 0.05, "Lu": 0.02}, "threshold_shift_V": -0.188, "largest_force_left_eV_per_angstrom": 0.12, "dopants": {"Ge": {"effective_coordination_number": 4.17, "oxygen_bond_angstrom": 1.78, "share_of_its_oxygens_on_Si": 0.33, "share_of_its_oxygens_on_Hf": 0.42}, "Lu": {"effective_coordination_number": 4.48, "oxygen_bond_angstrom": 2.155, "share_of_its_oxygens_on_Si": 0.44, "share_of_its_oxygens_on_Hf": 0.37}}, "Si_O_Si_bridges": 39, "oxygens_on_one_Si": 18, "O_O_bonds": 0}, "structure_from_the_learned_potentials": {"cell_angstrom": [10.5, 10.5, 30.0], "elements": "O O Si O O O O Si O O O Si O O O Si O Si Si O O O O O O O Si O Si Si O O O Si O O Si O Si O Si O O O O Si O O Si O Si O O O O Si O O Si O O Si Si O O Si Si O Si Si O O O O Hf O O O O O O O O O Hf Hf O Hf Hf O O Hf O Hf O O O Hf O Hf Hf O O O O O O Hf Hf O O O Hf Hf O O Hf O Hf O O Hf O O O Hf O O O O Hf Hf O Hf O O O Hf O O O O Hf Hf O O Ge O O O O O O Lu Ge O O O Ge Lu O O O O O O O Ge Lu Ge O Lu O O Ge Lu Lu", "tags": "100010011000011001001011001001101010111110011001111100111000010011110011221211122212221211122112112121212221221112121211222212211112221121112121111111111111111111111111111111111", "positions_angstrom": [[6.505, 9.268, 9.711], [10.329, 9.98, 5.287], [3.38, 1.358, 5.99], [6.757, 5.049, 8.184], [0.598, 9.356, 9.876], [6.169, 8.656, 5.486], [4.841, 9.188, 7.669], [2.106, 8.077, 13.635], [3.886, 3.975, 11.819], [3.032, 5.545, 5.061], [8.821, 7.913, 5.362], [7.364, 7.682, 6.03], [7.902, 3.769, 6.215], [8.284, 7.414, 10.141], [3.739, 8.234, 13.9], [0.332, 0.782, 6.105], [10.494, 8.426, 7.395], [4.054, 2.13, 9.028], [10.331, 9.633, 8.484], [9.469, 2.91, 8.211], [8.864, 4.913, 9.88], [4.723, 3.605, 8.811], [4.798, 6.401, 9.21], [5.096, 0.908, 9.398], [10.488, 4.592, 6.506], [1.016, 7.548, 5.096], [9.945, 3.782, 9.507], [3.54, 8.05, 5.724], [9.413, 3.357, 6.65], [1.915, 10.27, 15.754], [0.413, 0.613, 11.844], [0.295, 0.471, 7.708], [8.27, 1.031, 11.64], [10.304, 8.426, 5.765], [3.157, 6.596, 11.428], [1.853, 0.997, 5.669], [0.367, 9.51, 11.52], [8.245, 5.928, 12.341], [5.381, 4.472, 12.206], [5.604, 7.975, 11.7], [3.226, 2.448, 11.851], [9.912, 2.078, 5.783], [6.963, 6.157, 5.726], [6.367, 3.574, 13.118], [0.854, 4.526, 8.987], [3.625, 4.202, 5.828], [1.872, 6.428, 7.227], [1.636, 8.793, 12.25], [7.788, 8.466, 9.047], [3.882, 9.065, 9.982], [5.559, 4.948, 9.259], [9.451, 8.949, 12.034], [3.558, 1.579, 7.597], [3.666, 2.724, 5.138], [6.079, 4.788, 10.781], [5.048, 9.812, 9.143], [5.23, 5.754, 13.232], [4.324, 0.111, 5.523], [2.386, 6.914, 5.743], [5.187, 4.408, 6.195], [7.48, 7.823, 7.629], [9.032, 6.15, 10.958], [4.714, 9.126, 6.067], [2.556, 3.998, 7.051], [0.106, 6.224, 11.214], [9.703, 1.727, 11.938], [9.523, 10.281, 16.268], [4.202, 1.387, 12.48], [6.7, 4.818, 6.572], [1.29, 4.928, 7.463], [2.951, 2.193, 10.247], [8.763, 9.734, 8.85], [6.38, 5.72, 24.874], [1.13, 8.474, 23.114], [8.059, 4.835, 17.337], [1.122, 5.746, 22.922], [6.164, 5.51, 16.716], [7.197, 3.089, 18.049], [9.857, 5.987, 17.113], [4.634, 8.476, 23.102], [4.633, 0.501, 22.917], [6.381, 0.47, 24.87], [1.562, 4.451, 19.058], [2.878, 5.721, 24.868], [9.883, 9.594, 23.411], [8.129, 1.757, 24.507], [2.984, 4.485, 21.273], [8.129, 7.006, 24.504], [1.057, 0.246, 20.687], [3.12, 5.454, 16.728], [3.963, 2.582, 17.738], [4.63, 1.759, 24.5], [4.629, 3.224, 23.111], [4.494, 0.467, 20.798], [6.461, 4.691, 21.265], [9.88, 8.159, 24.939], [6.254, 7.172, 20.61], [8.22, 10.449, 20.668], [6.378, 8.161, 24.926], [4.645, 6.039, 20.832], [4.63, 7.011, 24.495], [1.36, 7.04, 18.08], [6.378, 2.911, 24.935], [7.352, 0.926, 19.107], [1.126, 3.222, 23.111], [9.877, 5.717, 24.874], [8.136, 8.471, 23.114], [1.208, 5.104, 17.212], [9.875, 4.341, 23.404], [9.877, 2.909, 24.932], [4.817, 10.254, 18.913], [6.704, 8.892, 16.82], [8.029, 5.844, 20.853], [2.877, 4.342, 23.404], [9.936, 9.77, 21.411], [2.883, 8.16, 24.925], [2.627, 8.419, 18.665], [9.883, 0.468, 24.883], [3.343, 3.259, 19.502], [0.984, 9.347, 19.319], [2.878, 2.91, 24.931], [2.883, 9.593, 23.4], [8.136, 0.495, 22.926], [4.631, 5.746, 22.918], [9.792, 4.636, 21.258], [1.128, 1.757, 24.503], [2.884, 0.469, 24.868], [8.08, 6.232, 18.852], [5.039, 2.22, 20.079], [10.18, 6.956, 20.393], [5.634, 1.574, 17.974], [6.38, 4.342, 23.405], [8.126, 3.217, 23.111], [1.127, 7.008, 24.503], [2.838, 6.989, 20.429], [9.662, 3.456, 17.774], [8.127, 5.745, 22.922], [1.132, 5.656, 20.776], [4.612, 4.946, 19.096], [2.873, 9.78, 21.229], [1.126, 0.499, 22.922], [2.474, 1.63, 20.257], [6.387, 9.594, 23.4], [9.803, 7.622, 18.521], [9.79, 8.985, 17.096], [6.253, 10.199, 13.738], [2.54, 2.724, 14.702], [6.655, 7.662, 14.326], [2.764, 0.994, 15.084], [4.488, 7.435, 18.206], [1.531, 9.026, 14.817], [9.688, 2.404, 13.409], [2.583, 9.674, 17.091], [1.695, 5.367, 12.13], [8.732, 2.04, 18.476], [8.344, 8.867, 19.474], [8.85, 1.139, 16.919], [10.191, 2.865, 10.81], [5.216, 7.552, 13.365], [5.492, 1.814, 14.06], [8.55, 10.066, 14.994], [1.248, 3.535, 15.658], [0.439, 0.536, 15.892], [6.054, 0.92, 16.068], [9.726, 1.329, 19.83], [6.289, 9.966, 21.222], [2.001, 2.908, 12.927], [4.632, 5.793, 17.5], [7.316, 5.515, 14.059], [4.286, 7.462, 10.536], [1.65, 6.549, 13.806], [6.284, 8.587, 18.824], [4.135, 3.284, 14.788], [8.395, 4.307, 15.429], [6.803, 9.801, 15.372], [7.531, 9.647, 11.997], [9.76, 2.662, 15.407]]}, "structure_after_r2SCAN": {"cell_angstrom": [10.5, 10.5, 30.0], "elements": "O O Si O O O O Si O O O Si O O O Si O Si Si O O O O O O O Si O Si Si O O O Si O O Si O Si O Si O O O O Si O O Si O Si O O O O Si O O Si O O Si Si O O Si Si O Si Si O O O O Hf O O O O O O O O O Hf Hf O Hf Hf O O Hf O Hf O O O Hf O Hf Hf O O O O O O Hf Hf O O O Hf Hf O O Hf O Hf O O Hf O O O Hf O O O O Hf Hf O Hf O O O Hf O O O O Hf Hf O O Ge O O O O O O Lu Ge O O O Ge Lu O O O O O O O Ge Lu Ge O Lu O O Ge Lu Lu", "tags": "100010011000011001001011001001101010111110011001111100111000010011110011221211122212221211122112112121212221221112121211222212211112221121112121111111111111111111111111111111111", "positions_angstrom": [[6.502, 9.25, 9.691], [10.329, 9.98, 5.287], [3.38, 1.358, 5.99], [6.757, 5.049, 8.184], [0.66, 9.318, 9.823], [6.169, 8.656, 5.486], [4.841, 9.188, 7.669], [2.104, 7.961, 13.56], [3.984, 3.912, 11.762], [3.032, 5.545, 5.061], [8.821, 7.913, 5.362], [7.364, 7.682, 6.03], [7.902, 3.769, 6.215], [8.254, 7.39, 10.151], [3.722, 8.164, 13.85], [0.332, 0.782, 6.105], [10.494, 8.426, 7.395], [4.077, 2.123, 9.008], [10.331, 9.633, 8.484], [9.469, 2.91, 8.211], [8.837, 4.87, 9.934], [4.723, 3.605, 8.811], [4.741, 6.392, 9.11], [5.121, 0.903, 9.376], [10.488, 4.592, 6.506], [1.016, 7.548, 5.096], [9.946, 3.782, 9.508], [3.54, 8.05, 5.724], [9.413, 3.357, 6.65], [1.944, 10.163, 15.578], [0.502, 0.563, 11.764], [0.295, 0.471, 7.708], [8.35, 1.007, 11.553], [10.304, 8.426, 5.765], [3.142, 6.518, 11.35], [1.853, 0.997, 5.669], [0.444, 9.456, 11.458], [8.194, 5.973, 12.378], [5.445, 4.477, 12.164], [5.589, 7.861, 11.615], [3.32, 2.393, 11.78], [9.912, 2.078, 5.783], [6.963, 6.157, 5.726], [6.479, 3.587, 13.032], [0.84, 4.546, 8.988], [3.625, 4.202, 5.828], [1.872, 6.428, 7.227], [1.691, 8.701, 12.175], [7.786, 8.442, 9.045], [3.874, 9.063, 9.978], [5.538, 4.964, 9.227], [9.536, 8.902, 11.969], [3.558, 1.579, 7.597], [3.666, 2.724, 5.138], [6.085, 4.89, 10.743], [5.044, 9.806, 9.141], [5.236, 5.707, 13.246], [4.324, 0.111, 5.523], [2.386, 6.914, 5.743], [5.187, 4.408, 6.195], [7.48, 7.823, 7.629], [8.992, 6.128, 10.994], [4.714, 9.126, 6.067], [2.556, 3.998, 7.051], [0.07, 6.193, 11.24], [9.794, 1.672, 11.871], [9.535, 10.111, 16.023], [4.335, 1.328, 12.336], [6.7, 4.818, 6.572], [1.29, 4.928, 7.463], [2.953, 2.176, 10.199], [8.772, 9.71, 8.897], [6.527, 5.591, 24.658], [1.277, 8.345, 22.897], [8.267, 4.616, 17.22], [1.269, 5.618, 22.706], [6.409, 5.38, 16.488], [7.203, 2.858, 17.83], [10.073, 5.791, 16.964], [4.781, 8.347, 22.885], [4.78, 0.372, 22.7], [6.528, 0.341, 24.653], [1.776, 4.409, 18.739], [3.025, 5.593, 24.651], [10.03, 9.465, 23.194], [8.276, 1.628, 24.29], [3.154, 4.351, 21.041], [8.276, 6.877, 24.287], [1.187, 0.132, 20.465], [3.442, 5.417, 16.407], [3.993, 2.372, 17.493], [4.777, 1.63, 24.284], [4.776, 3.096, 22.895], [4.611, 0.358, 20.594], [6.615, 4.528, 21.048], [10.027, 8.03, 24.722], [6.393, 7.01, 20.423], [8.364, 10.26, 20.464], [6.525, 8.033, 24.709], [4.749, 5.899, 20.594], [4.777, 6.882, 24.279], [1.608, 7.061, 17.726], [6.525, 2.782, 24.718], [7.367, 0.582, 18.832], [1.273, 3.093, 22.894], [10.024, 5.588, 24.658], [8.283, 8.342, 22.897], [1.533, 5.17, 16.911], [10.022, 4.212, 23.187], [10.024, 2.78, 24.715], [4.792, 10.055, 18.733], [6.86, 8.802, 16.721], [8.107, 5.734, 20.651], [3.024, 4.213, 23.187], [10.097, 9.638, 21.205], [3.03, 8.032, 24.708], [2.858, 8.414, 18.458], [10.03, 0.34, 24.666], [3.469, 3.121, 19.239], [1.166, 9.274, 19.081], [3.025, 2.781, 24.714], [3.03, 9.465, 23.183], [8.283, 0.366, 22.709], [4.778, 5.617, 22.702], [9.958, 4.544, 21.048], [1.275, 1.629, 24.286], [3.032, 0.341, 24.651], [8.28, 6.051, 18.672], [5.148, 2.079, 19.826], [10.5, 6.868, 20.125], [5.657, 1.355, 17.696], [6.527, 4.214, 23.189], [8.274, 3.089, 22.894], [1.274, 6.879, 24.286], [3.004, 6.861, 20.194], [9.687, 3.178, 17.664], [8.274, 5.616, 22.705], [1.288, 5.481, 20.549], [4.781, 4.801, 18.847], [2.991, 9.67, 21.023], [1.273, 0.37, 22.705], [2.574, 1.544, 20.068], [6.534, 9.465, 23.184], [10.002, 7.472, 18.294], [9.831, 8.872, 16.931], [6.31, 10.066, 13.518], [2.705, 2.595, 14.594], [6.553, 7.667, 14.35], [2.766, 0.85, 14.842], [4.703, 7.319, 18.034], [1.472, 8.882, 14.73], [9.779, 2.308, 13.351], [2.717, 9.634, 16.879], [1.687, 5.261, 12.038], [8.692, 1.777, 18.233], [8.511, 8.626, 19.365], [8.819, 0.968, 16.632], [10.273, 2.852, 10.788], [5.183, 7.496, 13.272], [5.712, 1.693, 13.854], [8.594, 9.786, 14.755], [1.455, 3.459, 15.548], [0.464, 0.416, 15.746], [6.059, 0.679, 15.838], [9.733, 1.13, 19.592], [6.402, 9.82, 20.998], [2.109, 2.818, 12.856], [4.889, 5.71, 17.289], [7.319, 5.44, 14.135], [4.247, 7.426, 10.461], [1.679, 6.419, 13.754], [6.434, 8.54, 18.705], [4.322, 3.08, 14.677], [8.576, 4.192, 15.301], [6.838, 9.494, 15.141], [7.623, 9.597, 11.842], [9.969, 2.552, 15.342]]}, "run_times": ["melt and quench of 2 cells with the learned potential PET-MAD, 64 runs (177 atoms): 4,263 to 6,006 s each on 4 vCPUs (AMD EPYC).", "r²SCAN relaxation, 127 runs (177 atoms): 154 to 1,325 s each on 16 vCPUs (AMD EPYC, Intel Xeon).", "HSE06 single point, 4 runs (177 atoms): 616 to 988 s each on 16 vCPUs (AMD EPYC, Intel Xeon).", "r²SCAN relaxation (177 atoms): 655 s on 16 vCPUs (Intel Xeon)."]}